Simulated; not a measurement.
{"formula": "MnPaO3", "space_group": "R-3c", "property": "relaxed structure and formation energy", "method": {"name": "r²SCAN+U (U = 1.7 eV on Mn)", "program": "dft", "known_error": "On oxides and halides with a U in our tests, it missed measured formation enthalpies by 0.03 eV per atom and volumes by 1% on average."}, "notes": ["A learned potential took the relaxation's first steps, and DFT finished it. No distortion of lower symmetry was looked for, except any that an order of spins or orbitals brings, so the crystal may be unstable against one.", "The hull is built from a list of measured and predicted phases of these elements, in the same method. Most of those were relaxed by a learned potential and then loosely by DFT, which in a few left the potential's cell as it was.", "The energies of the metals with a U, and of O₂, F₂ and Cl₂, each have a shift that is fitted to measured formation enthalpies.", "The formation energy is relative to Mn's fitted energy, tetragonal Pa and O₂'s fitted energy.", "Our list of phases has no other structure of this formula, so none was compared.", "Few compounds of Pa have been made, so a missing competing phase is likelier than usual.", "A partly filled 5f shell has several states in r²SCAN, and a calculation can end in one that is up to 0.1 eV per atom above the lowest, with another gap and another ranking of the magnetic orders.", "The moments on protactinium are the spins alone, without the orbital moment, which opposes the spin and is usually as large or larger. The real moments on protactinium, and their order, may be quite different, or they may vanish.", "Protactinium has no stable isotope, so this crystal is radioactive.", "r²SCAN+U can choose the wrong magnetic order, or give one to a crystal that really has none."], "caution": "Some of these results are doubtful; see the notes after them.", "values": {"formation_energy_eV_per_atom": -2.993, "energy_above_hull_meV_per_atom": 218, "band_gap_eV": 0.0, "states_at_fermi_level_per_eV_per_atom": 0.06, "unenhanced_sommerfeld_coefficient_mJ_per_K2_per_mol_of_atoms": 0.15, "density_g_per_cm3": 7.48, "volume_Å3_per_atom": 14.82, "magnetic_order": "ferrimagnetic", "kind_of_order_is_decided_in_this_method": false, "net_moment_μB_per_formula_unit": 4.0, "formation_energy_with_spin_orbit_eV_per_atom": -2.994, "band_gap_with_spin_orbit_eV": 0.0, "states_at_fermi_level_with_spin_orbit_per_eV_per_atom": null, "dimensions_of_bonding": 3, "is_polar": false, "nearest_neighbours_Å": {"Mn–O": 2.01, "Pa–O": 2.28}, "neighbours": {"Mn": "3 O at 2.01 Å [MnO₃ trigonal plane]", "Pa": "6 O at 2.28 Å [PaO₆ octahedron]", "O": "1 Mn at 2.01 Å and 2 Pa at 2.28 Å"}, "shortest_distances_of_other_pairs_Å": {"Mn–Pa": 3.57}, "lowest_mixture_of_other_formulas": [{"formula": "MnPa2O6", "space_group": "C2/c", "share_of_atoms": 0.9, "formation_energy_eV_per_atom": -3.568, "structure_is_from": "our own calculations"}, {"formula": "Mn", "share_of_atoms": 0.1}], "energy_above_that_mixture_meV_per_atom": 218}, "structure": {"cell": {"a": 5.755, "c": 15.502}, "sites": [["Mn", "6a", 0, 0, 0.25], ["Pa", "6b", 0, 0, 0], ["O", "18e", 0.3495, 0, 0.25]], "relaxed_in": "r²SCAN+U (U = 1.7 eV on Mn)", "before_relaxation": {"source": "a calculated one from the Open Quantum Materials Database", "space_group": "R-3c", "cell": {"a": 5.857, "c": 15.096}, "sites": [["Mn", "6a", 0, 0, 0.25], ["Pa", "6b", 0, 0, 0], ["O", "18e", 0.3439, 0, 0.25]]}}, "notes_on_the_results": {"notes": ["The values with spin–orbit coupling rest on a further run, with no atom moved and the spins started along c. All the others leave it out. With Pa to Cm we haven't tested the coupling's effect on the formation energy against measurement, and it can differ much between functionals and between programs. The states vary steeply with energy near the Fermi level, so their average can be far from the density at that level itself.", "The states at the Fermi level are averaged over about 0.1 eV. Its bands overlap so little that this average may be what gives it most of them, so they and the Sommerfeld coefficient are only rough.", "Through its 3 O, Mn shares corners with 6 Pa. Through its 6 O, Pa shares corners with 6 Mn and 6 Pa (Pa–O–Pa 135°).", "The lowest calculated mixture of competing phases rests on the fitted energy of Mn, with which that metal's compounds are usually off by 0.1 eV for each of its atoms, and seldom by over 0.3. Alloys and other metal-rich compounds of Mn are left out in r²SCAN+U, and one of them might lower the mixture.", "The magnetic order is undecided, since the lowest states are too close to rank with confidence.", "Occupations of the d shells' natural orbitals, out of 1 for each spin, with U = 1.7 eV on Mn: Mn, majority 1.00 × 2, 0.98 × 2, 0.97 and minority 0.09 × 2, 0.06, 0.03 × 2.", "The electrons with a U may settle in several states, and this is the lowest that a search found in this cell.", "Any gap is under 0.05 eV, as the valence and conduction bands touch or nearly do. They are at most 0.01 eV apart. r²SCAN puts the filled 5f levels of protactinium too high and the empty ones too low, which can close a gap, and then makes its magnetic order unreliable.", "With spin–orbit coupling it has no gap, as the valence and conduction bands, of both spins together, overlap by at least 0.06 eV. Without it there is none, as they touch.", "The crystal comes out as a metal with its U, which suits insulators: a U favours moments, and an order of charges or orbitals that would open a gap can be missed."]}, "run_times": {"relaxation_and_ground_state": ["The learned potential PET-OMat, first guess at the structure, which DFT may not use (10 atoms): 8 s on 4 vCPUs (Intel Xeon).", "r²SCAN+U single point, 8 runs (10 atoms, spin-polarised): from 17 s (50 k-points, light settings) to 37 s (5×5×5 k-mesh, light settings) on 4 vCPUs (Intel Xeon), summing to 3.3 min.", "r²SCAN+U single point, 10 runs (spin-polarised): from 32 s (20 atoms, 64 k-points, light settings) to 4.5 min (20 atoms, 350 k-points) on 16 vCPUs (Intel Xeon), summing to 11 min.", "r²SCAN+U search for the lowest filling of the orbitals, 2 runs (10 atoms, 16 k-points, spin-polarised, light settings): 12 to 58 s each on 4 vCPUs (Intel Xeon).", "r²SCAN+U relaxation, 3 runs (spin-polarised): from 46 s (10 atoms, 320 k-points, 5 steps) to 5.3 min (20 atoms, 140 k-points, 6 steps) on 16 vCPUs (Intel Xeon), summing to 6.9 min.", "r²SCAN+U single point with band energies, 5 runs (10 atoms, 700 k-points, spin-polarised): from 36 s (bands at 14 k-points) to 46 s (bands at 584 k-points) on 16 vCPUs (Intel Xeon), summing to 3.5 min.", "r²SCAN+U single point with density of states (10 atoms, 5×5×5 k-mesh, 10×10×10 k-mesh for the density of states, spin-polarised): 23 s on 16 vCPUs (Intel Xeon).", "r²SCAN+U+SOC single point with density of states (10 atoms, 5×5×5 k-mesh, 10×10×10 k-mesh for the density of states): 1.9 min on 16 vCPUs (Intel Xeon).", "r²SCAN+U+SOC single point with band energies (10 atoms, 5×5×5 k-mesh, bands at 15 k-points): 72 s on 16 vCPUs (Intel Xeon).", "Together these used 6.9 vCPU-hours."]}}